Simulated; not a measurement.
{"formula": "La2PdGa2", "space_group": "C2/m", "property": "optical response and colour of a metal", "method": {"name": "r²SCAN", "program": "dft", "known_error": "In our tests on 21 metals, its reflectance near 633 nm missed the measured one by 4 percentage points in the median, but by 19 to 28 in copper, TiN and AuAl₂, and in an earlier test by 38 in VN."}, "notes": ["The spectrum is that of independent particles, without local fields or spin–orbit coupling. The free electrons' damping isn't calculated, but taken as 0.1 eV. The transitions between bands are smeared by 0.1 eV, and their lifetimes, which would smooth peaks and dips, are left out.", "A reflectance is a flat surface's at normal incidence, and the colour is that of its mirror reflection in daylight. They and ε are means over polarisations. The film is free-standing and has that mean ε, and the sunlight is AM1.5G. The sphere is far smaller than the wavelength, and a value for a range is a mean over photon energy.", "r²SCAN misplaces the f levels of La, so the transitions from or to them are unreliable.", "The lowest plasmon is taken as the first energy at which ε₁ rises through zero with an ε₂ under 2, or under 5 if that zero is sharp. The strongest peak of energy loss can lie far higher. Over 8 eV ε₁ often grazes zero, so the plasmon can be many eV wide, and another zero could have counted. Its energy hasn't been tested against measurement."], "structure": {"cell": {"a": 11.083, "b": 4.501, "c": 11.585, "beta": 119.78}, "sites": [["La", "4i", 0.0509, 0, 0.3459], ["La", "4i", 0.2023, 0, 0.1157], ["Pd", "4i", 0.2543, 0, 0.6752], ["Ga", "4i", 0.3734, 0, 0.4261], ["Ga", "4i", 0.4892, 0, 0.1075]], "relaxed_in": "r²SCAN", "starting_structure": "a calculated one from the Alexandria database"}, "values": {"unscreened_plasma_energy_of_free_electrons_eV": 2.55, "least_unscreened_plasma_energy_over_polarisations_eV": 1.81, "polarisation_of_plasmon_and_onset": "in the direction in which the crystal conducts best", "lowest_plasmon_eV": 12.47, "interband_onset_eV": null, "reflectance_percent": {"450 nm": 46, "550 nm": 50, "633 nm": 51, "650 nm": 53}, "permittivity_at_633_nm": {"ε1": -2.6, "ε2": 13}, "interband_ε2": {"0.5 eV": 67, "0.75 eV": 48, "1 eV": 40, "1.25 eV": 28, "1.5 eV": 22, "2 eV": 13, "3 eV": 8.5, "5 eV": 7.6}, "plasmonic_quality_−ε1/ε2_at_633_nm": 0.2, "colour_CIELAB": {"L*": 76, "a*": -1, "b*": 4, "C*": 4}, "sunlight_absorbed_by_an_opaque_piece_percent": 43, "daylight_through_a_10_nm_film_percent": 33, "width_of_hyperbolic_range_eV": 0.0, "absorption_of_a_small_sphere_in_water_um2_per_um3": {"400 to 700 nm": 23, "700 to 1350 nm": 5.9}, "mean_interband_ε2_from_800_to_2500_nm": 39}, "ground_state": {"method": "r²SCAN", "program": "dft", "energy_above_hull_meV_per_atom": 49, "magnetic_order": "none"}, "notes_on_the_results": {"notes": ["The free electrons' plasma energy is 2.55 eV (3.3 along b, 2.4 at 43° from a and 1.8 at 14° from c). The plasmon is given for light polarised in the direction in which the crystal conducts best. That polarisation's ε₁ first rises through zero at 3.16 eV, but with an ε₂ of 7.0 that is too damped to count as a plasmon. The lowest zero that is sharp, or has little loss, is the plasmon at 12.47 eV.", "For light polarised in the direction in which the crystal conducts best, the ε₂ of the transitions between bands is already over 1 at 0.3 eV, the lowest energy that is looked at, so no onset is given. A clear window, in which it stays under 1 just above the plasmon, is looked for only where the plasmon lies under 5 eV.", "At 633 nm, depending on the polarisation, the reflectance runs from 48 to 55%, a contrast of 7 points.", "The absorption of a small sphere of it in water has no strong, clear peak between 0.5 and 5 eV, but rises to 63 μm² per μm³ by 5 eV. The sphere's plasmon needs ε₁ near −3.5 and a small ε₂.", "From 2.95 eV to 4.76 eV, ε₁ is negative for one polarisation and positive for another, and that is the widest of several such stretches. But to count as hyperbolic it has to be larger in size than ε₂ in both, and no such range is 0.05 eV wide. Within that stretch it comes nearest at 4.36 eV, where ε is −1.2 + 8.2i at 14° from c and 1.3 + 7.9i along b.", "The remaining notes are on the crystal's structure and ground state.", "Another structure of this formula, one from Alexandria in space group C2/m too but with its atoms arranged differently, lies 29 meV per atom below the crystal."]}, "run_times": {"this_property": ["r²SCAN single point with independent-particle optics (10 atoms, 288 k-points, 144-point k-mesh for the optics, 195 bands, k·p interpolation between the k-points): 46 s on 16 vCPUs (Intel Xeon)."]}}